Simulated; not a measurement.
{"formula": "NaTlUF6", "space_group": "P-31c", "property": "orbital make-up of the electronic states", "method": {"name": "r²SCAN+U (U = 1 eV on uranium), with Löwdin's projections of the states", "program": "dft", "known_error": "We haven't tested it with a U on an f shell, and without a U another choice of orbitals often changes a share by 10 to 60% of itself, and typically moves a centre by 0.1 eV, or by 0.3 for an early metal's d and 0.7 for a metal's p."}, "notes": ["The DFT code projects the states on free atoms' orbitals, made orthogonal by Löwdin's method, and our own script averages over energy, so counts and shares are approximate.", "A shell's centre is the mean energy of the middle 80% of its filled states, over all its element's atoms, and its marks are the means around their 10% and 90% points. Its count includes its share of the bonds, so a formally empty shell has one too.", "What a shell has below the lowest energy that is counted, as in the 2s bands of N, O and F, is left out, so its count can be short.", "Energies are from the valence-band top, and states are counted down to −12 eV, or −17 for Tl 6s. A shell may have gaps between its marks, so its centre is a mean and needn't be a level. Weight in a distant band can pull a mark far out, and the centre too.", "The U lowers the filled states of the shell that it acts on and raises the empty ones, so these figures depend on its size.", "In reality the 5f states of U are much changed by spin–orbit coupling and by correlation, which are left out, so their figures are only a rough guide.", "The shares of the highest filled and the lowest empty state are means over any states that are degenerate with them. Those within 0.3 eV can differ, since a flatter band nearby can outweigh that state.", "The rest of the states lies in shells that aren't named, such as most elements' outer s, or in no orbital, as between the atoms. Most metals' empty p shells aren't projected on, so their neighbours' counts and shares take in part of that weight.", "The d shell of U is wide enough to take in part of the neighbours' states, so its weight in the filled states can be too high.", "These states are calculated without spin–orbit coupling, which would split Tl 6p.", "The remaining notes are on the crystal's structure and ground state.", "The ground state's moments on uranium are the spins alone, without the orbital moments that spin–orbit coupling brings. The real moments on uranium, and their order, may be quite different, or they may vanish.", "In our tests on UO₂, CeO₂ and CeF₃, the gap in r²SCAN+U was about 1 to 3 eV too narrow (against the measured gaps in Chen and Kaltsoyannis, J. Phys. Chem. C 126, 11426, 2022; Lukens et al., Chemical Science, 2023; and Itoh et al., Journal of Luminescence, 2009).", "With spin–orbit coupling a gap in r²SCAN+U is usually too narrow, so it needn't be nearer the real one than the gap without.", "r²SCAN+U can choose the wrong magnetic order, or give one to a crystal that really has none."], "caution": "The crystal's structure or ground state is in some doubt; see the notes after the results.", "values": {"filled_shells": {"Tl 6s": {"electrons_per_atom": 1.9, "centre_eV": -3.87, "lower_mark_eV": -6.4, "upper_mark_eV": -2.7}, "Tl 6p": {"electrons_per_atom": 0.3, "centre_eV": -5.31, "lower_mark_eV": -6.1, "upper_mark_eV": -4.3}, "U 6d": {"electrons_per_atom": 1.2, "centre_eV": -5.73, "lower_mark_eV": -6.3, "upper_mark_eV": -5.1}, "U 5f": {"electrons_per_atom": 2.7, "centre_eV": -1.33, "lower_mark_eV": -5.1, "upper_mark_eV": 0.0}, "F 2p": {"electrons_per_atom": 5.5, "centre_eV": -4.99, "lower_mark_eV": -6.0, "upper_mark_eV": -4.3}}, "shares_within_0.3_eV_of_the_valence_band_top_percent": {"U 5f": 91, "F 2p": 7, "the rest": 1}, "shares_within_0.3_eV_of_the_conduction_band_bottom_percent": {"U 5f": 92, "F 2p": 6, "the rest": 1}, "shares_of_the_highest_filled_state_percent": {"U 5f": 89, "F 2p": 8, "the rest": 2}, "shares_of_the_lowest_empty_state_percent": {"U 5f": 89, "F 2p": 7, "Tl 6p": 1, "the rest": 2}, "other_spins_edge_below_the_valence_band_top_eV": 2.61, "other_spins_edge_above_the_conduction_band_bottom_eV": 0.59, "top_and_bottom_have_opposite_spins": false}, "structure": {"cell": {"a": 6.056, "c": 11.445}, "sites": [["Na", "2c", "1/3", "2/3", 0.25], ["Tl", "2b", 0, 0, 0], ["U", "2d", "2/3", "1/3", 0.25], ["F", "12i", 0.0154, 0.3814, 0.6456]], "relaxed_in": "r²SCAN+U (U = 1 eV on uranium)", "starting_structure": "a calculated one from the Alexandria database"}, "ground_state": {"method": "r²SCAN+U", "program": "dft", "energy_above_hull_meV_per_atom": 99, "magnetic_order": "ferromagnetic", "kind_of_order_is_decided_in_this_method": false}, "notes_on_the_results": {"notes": ["The remaining notes are on the crystal's structure and ground state.", "The magnetic order is undecided, since the lowest states are too close to rank with confidence.", "The electrons with a U may settle in several states, and this is the lowest that a search found in this cell."]}, "run_times": {"this_property": ["r²SCAN+U single point with density of states (18 atoms, 75 k-points, 605-point k-mesh for the density of states, spin-polarised): 52 s on 16 vCPUs (Intel Xeon)."]}}